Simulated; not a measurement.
{"formula": "CaAlSi", "space_group": "I4_1md", "property": "Bader charges", "method": {"name": "r²SCAN, with Bader's analysis of the density", "program": "our DFT code", "known_error": "In our tests on over 100 crystals, our DFT code's and VASP's mean charges of an element differed by 0.01 e in the median, and by about 0.3 e at most, in perchlorates, where our DFT code's match a calculation with all the electrons."}, "notes": ["A Bader charge is not an oxidation state: in a salt it's usually smaller, and in an alloy it also counts how the atoms share the space.", "Our own script averages the atoms' charges, and gives any maximum of the density on a bond between two like atoms of a non-metal or metalloid to those atoms.", "Electrons between the atoms, as in an electride, count as an atom's unless the density has a maximum there."], "values": {"mean_charges_e": {"Ca": 1.36, "Al": 1.15, "Si": -2.51}, "mean_basin_volumes_Å3": {"Ca": 14.5, "Al": 14.5, "Si": 37.1}}, "structure": {"cell": {"a": 4.247, "c": 14.644}, "sites": [["Ca", "4a", 0, 0, 0], ["Al", "4a", 0, 0, 0.4174], ["Si", "4a", 0, 0, 0.5831]], "relaxed_in": "r²SCAN", "starting_structure": "a calculated one from the Alexandria database"}, "ground_state": {"method": "r²SCAN", "program": "our DFT code", "energy_above_hull_meV_per_atom": 12, "magnetic_order": "none"}, "notes_on_the_results": {"notes": ["The remaining notes are on the crystal's structure and ground state.", "The crystal lies 12 meV per atom above another structure of this formula, one from the Materials Project in space group P-6m2."]}, "run_times": {"this_property": ["Our DFT code, r²SCAN single point with Bader charges (6 atoms, 800 k-points): 22 s on 4 vCPUs (Intel Xeon)."]}}